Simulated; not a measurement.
{"formula": "ZnIn2S4", "space_group": "Fd-3m", "property": "point defect", "of": {"defect": "Sm on In's site"}, "method": {"name": "HSE06 supercell at one k-point, with the atoms held where r²SCAN left them after a search in PBEsol, and corrected for its size, with the 4f electrons of Sm held in the core, as many as Sm³⁺ has", "program": "VASP 6.6.1, with our DFT code for the band gap and the permittivities, and pydefect 0.10.1 for the correction", "known_error": "This sort of defect wasn't checked systematically, but donors' levels deeper than 0.1 eV were 0.3 eV from measured ones on average, and anion vacancies' 0.5 eV; any level at which the 4f shell of Sm gains or loses an electron is missing, and so is any charge that needs one."}, "notes": ["VASP then ran HSE06 on one of the defect's structures and on the perfect cell, with the atoms held. Those are the states that were stable in r²SCAN or might become so, and the hybrid hasn't tested any other charge. The valence-band top is the perfect cell's highest level, moved by r²SCAN's step from its k-point to the true top, and the gap of 2.4 eV is HSE06's by our DFT code.", "The 4f electrons of Sm are held in the core, so any band edge, level or trapping that they would bring is left out.", "An electron that might trap itself beside it wasn't sought. Only the nearest neighbours are listed, so longer bonds may be left out.", "The remaining notes are on the crystal's structure and ground state.", "The gap in r²SCAN is typically 20 to 30% too narrow, by our tests."], "structure": {"origin_choice": 2, "cell": {"a": 10.641}, "sites": [["Zn", "8a", 0.125, 0.125, 0.125], ["In", "16d", 0.5, 0.5, 0.5], ["S", "32e", 0.254, 0.254, 0.254]], "relaxed_in": "r²SCAN", "starting_structure": "a calculated one from the Materials Project"}, "values": {"host_band_gap_eV": 2.36, "stable_charges": [0], "transition_levels": []}, "ground_state": {"method": "r²SCAN", "program": "our DFT code", "energy_above_hull_meV_per_atom": 0, "magnetic_order": "none"}, "notes_on_the_results": {"notes": ["Charges from +2 to −2 were calculated, in a supercell of 56 atoms whose images lie 10.6 Å apart. There, at one mean-value k-point, away from Γ, VASP relaxed 16 defect structures with PBEsol, and then, with r²SCAN, the best at each charge that the defect held. A relaxation stops, often at its first step in the second functional, once it is predicted to gain under 4 meV more in the first or 8 meV in the second, and that gain is counted. One that runs out of steps may have up to 50 meV left. The size correction (after Kumagai and Oba) uses a static permittivity of 13.0.", "The defect is neutral at every Fermi level, with no level found in the gap. No positive state was found to be stable in the gap. No negative state was found to be stable in the gap.", "Counting from the valence-band top, the study from r²SCAN's energies, in the same gap, has no level in the gap.", "At a charge of 0, it has 6 S at 2.77 Å, where In had 6 S at 2.62 Å."]}, "run_times": {"this_property": ["Our DFT code, r²SCAN single point (14 atoms, 3×3×3 k-mesh): 7 s on 4 vCPUs (Intel Xeon).", "Our DFT code, HSE06 single point with band energies (14 atoms, 3×3×3 k-mesh, bands at 1 k-point): 37 s on 16 vCPUs (Intel Xeon).", "Our DFT code, r²SCAN single point with band energies (14 atoms, 4×4×4 k-mesh, bands at 4 k-points): 8 s on 4 vCPUs (Intel Xeon).", "Our DFT code, r²SCAN DFPT Γ-point phonons, permittivity and Born charges with their ground state (14 atoms, 4×4×4 k-mesh, further k-points of its own for the field's response): 37 s on 16 vCPUs (AMD EPYC).", "pydefect, finite-size charge corrections, 16 runs: 2 to 5 s each on 4 vCPUs, summing to 45 s.", "Its runs, timed or not, include those on the perfect crystal, and the semilocal search for the defect's structures."]}}